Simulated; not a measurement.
{"formula": "Cu4(NH3)(CN2)2", "space_group": "P6_3mc", "property": "elastic stiffness", "method": {"name": "r²SCAN, from the stresses under strains of about 1% with the atoms relaxed, at 0 K", "program": "dft", "known_error": "In our tests of r²SCAN on semiconductors and insulators without moments, the bulk modulus was typically 6% from the measured one (167 crystals), and the shear modulus 4%, mostly too high (57)."}, "notes": ["The constants are the independent ones, in Voigt's notation, with x along a and y in the plane of a and b.", "The first three moduli are a polycrystal's, as Hill's means of Reuss's and Voigt's bounds, and they give the sound speeds and the Debye temperature. The hydrostatic bulk modulus is a single crystal's, in the limit of zero pressure. The minimum conductivity is Cahill's estimate of what vibrations alone would carry in the same solid fully disordered, at high temperature, and isn't the crystal's.", "Cahill's estimate counts every atom, as if the stiff vibrations within a molecule carried heat like the rest, so it may be far too high.", "An elastically stable crystal can still have unstable vibrations.", "The remaining notes are on the crystal's structure and ground state.", "The gap in r²SCAN is typically 20 to 30% too narrow, by our tests."], "structure": {"cell": {"a": 5.616, "c": 10.948}, "sites": [["Cu", "2b", "1/3", "2/3", 0], ["Cu", "6c", 0.1678, 0.8322, 0.4826], ["C", "2a", 0, 0, 0.1874], ["C", "2b", "1/3", "2/3", 0.2758], ["N", "2a", 0, 0, 0.0704], ["N", "2a", 0, 0, 0.296], ["N", "2b", "1/3", "2/3", 0.1681], ["N", "2b", "1/3", "2/3", 0.3927], ["N", "2b", "1/3", "2/3", 0.8228], ["H", "6c", 0.2355, 0.7645, 0.7893]], "relaxed_in": "r²SCAN", "starting_structure": "a calculated one from the Open Quantum Materials Database"}, "values": {"bulk_modulus_GPa": 45.3, "shear_modulus_GPa": 16.2, "young_modulus_GPa": 43.3, "poisson_ratio": 0.34, "elastically_stable": true, "elastic_constants_GPa": {"C11": 58.0, "C12": 34.3, "C13": 32.6, "C33": 104, "C44": 16.5}, "density_g_per_cm3": 3.9, "hydrostatic_bulk_modulus_GPa": 44.0, "bulk_modulus_bounds_GPa": [44.0, 46.6], "shear_modulus_bounds_GPa": [15.3, 17.0], "universal_anisotropy_index": 0.64, "bulk_over_shear_modulus": 2.8, "young_moduli_along_x_y_z_GPa": [35.7, 35.7, 81.3], "linear_compressibilities_along_x_y_z_per_TPa": [9.56, 9.56, 3.61], "longitudinal_sound_speed_km_per_s": 4.14, "transverse_sound_speed_km_per_s": 2.03, "mean_sound_speed_km_per_s": 2.28, "debye_temperature_K": 309, "minimum_lattice_thermal_conductivity_W_per_m_K": 0.94}, "ground_state": {"method": "r²SCAN", "program": "dft", "energy_above_hull_meV_per_atom": 180, "magnetic_order": "none"}, "run_times": {"this_property": ["r²SCAN relaxation in a fixed cell for the elastic constants, 5 runs (28 atoms, 75 k-points): from 14 s (4 steps) to 38 s (5 steps) on 16 vCPUs (AMD EPYC), summing to 2.0 min."]}}